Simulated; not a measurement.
{"formula": "Ni10Ga6B", "space_group": "P-31m", "property": "Bader charges", "method": {"name": "r²SCAN, with Bader's analysis of the density", "program": "our DFT code", "known_error": "In our tests on over 100 crystals, our DFT code's and VASP's mean charges of an element differed by 0.01 e in the median, and by about 0.3 e at most, in perchlorates, where our DFT code's match a calculation with all the electrons."}, "notes": ["Sites are numbered by element in the order of the structure's list, and are given only where an element's atoms differ by 0.05 e or more.", "A Bader charge is not an oxidation state: in a salt it's usually smaller, and in an alloy it also counts how the atoms share the space.", "Our own script averages the atoms' charges, and gives any maximum of the density on a bond between two like atoms of a non-metal or metalloid to those atoms.", "Electrons between the atoms, as in an electride, count as an atom's unless the density has a maximum there."], "structure": {"cell": {"a": 6.842, "c": 4.817}, "sites": [["Ni", "2c", "1/3", "2/3", 0], ["Ni", "2d", "1/3", "2/3", 0.5], ["Ni", "6k", 0.227, 0, 0.2599], ["Ga", "6k", 0.4021, 0, 0.7517], ["B", "1a", 0, 0, 0]], "relaxed_in": "r²SCAN", "starting_structure": "a calculated one from the Alexandria database"}, "values": {"mean_charges_e": {"Ni": -0.15, "Ga": 0.28, "B": -0.21}, "charges_of_unlike_sites_e": {"Ni1": -0.32, "Ni2": -0.29, "Ni3": -0.04}, "mean_basin_volumes_Å3": {"Ni": 11.6, "Ga": 11.9, "B": 7.4}}, "ground_state": {"method": "r²SCAN", "program": "our DFT code", "energy_above_hull_meV_per_atom": 57, "magnetic_order": "none"}, "run_times": {"this_property": ["Our DFT code, r²SCAN single point with Bader charges (17 atoms, 640 k-points): 50 s on 16 vCPUs (Intel Xeon)."]}}